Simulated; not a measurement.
{"formula": "Ca3CoFeO6", "space_group": "R-3c", "property": "magnetic ground state among collinear orders", "method": {"name": "r²SCAN+U (U = 2.3 eV on Co and 2.5 eV on Fe)", "program": "dft", "known_error": "On oxides and halides with a U in our tests, it told rightly whether a magnet has a net moment or is an antiferromagnet in 158 of 184, missed measured ordered moments by 0.3 μB on average, and gave an order to 10 of 11 that really have none. Its competing phases and elements may have used any of our builds. Put on one zero, their energies agreed within 0.13 meV per atom in nine of ten, but about one magnetic run in fifty ended in another state."}, "notes": ["The moments are spins alone, and a site's is that within a sphere whose radius is about 0.4 of its atom's shortest bond.", "In our tests on oxides, the gap in r²SCAN with a U missed measured ones by 0.5 eV on average, and was about as often too wide as too narrow."], "caution": "Some of these results are doubtful; see the notes after them.", "values": {"magnetic_order": "antiferromagnetic", "kind_of_order_is_decided_in_this_method": true, "net_moment_μB_per_formula_unit": 0.0, "site_moments_μB": {"Fe": [3.94, -3.94], "O": [0.11, -0.11]}, "list_of_orders": [{"order": "the ground state's order (spins opposed in half of the Fe–Fe pairs at 5.20 Å, half at 5.52 Å and all at 6.28 Å)", "energy_meV_per_magnetic_atom": -1.8}, {"order": "spins opposed in all of the Fe–Fe pairs at 5.20 Å, 1/3 at 5.52 Å and 2/3 at 6.28 Å", "energy_meV_per_magnetic_atom": -1.7}, {"order": "spins opposed in none of the Fe–Fe pairs at 5.20 Å, 2/3 at 5.52 Å and 2/3 at 6.28 Å", "energy_meV_per_magnetic_atom": -1.3}, {"order": "spins opposed in half of the Fe–Fe pairs at 5.20 Å, half at 5.52 Å and 1/3 at 6.28 Å", "energy_meV_per_magnetic_atom": -0.8}, {"order": "parallel spins", "energy_meV_per_magnetic_atom": 0}]}, "structure": {"cell": {"a": 9.074, "c": 10.396}, "sites": [["Ca", "18e", 0.3689, 0, 0.25], ["Co", "6b", 0, 0, 0], ["Fe", "6a", 0, 0, 0.25], ["O", "36f", 0.0219, 0.1754, 0.3856]], "relaxed_in": "r²SCAN+U (U = 2.3 eV on Co and 2.5 eV on Fe)", "starting_structure": "a guess, made by putting other elements into another crystal's structure, and relaxing or resizing it with learned potentials"}, "ground_state": {"method": "r²SCAN+U", "program": "dft", "energy_above_hull_meV_per_atom": 0}, "notes_on_the_results": {"notes": ["By their coarse meshes of k-points, the list's energies can be several meV off.", "Spins are opposed in half of the Fe–Fe pairs at 5.20 Å and in half at 5.52 Å. The spins form (001) layers 1.7 Å apart, two up and two down.", "This is the lowest state found from 12 collinear starts. The list's distances and energies, per Fe, are from rougher runs with fewer k-points, on the structure relaxed from parallel spins. With the full k-points, and relaxed only where that promised a gain, this state lies 1.8 meV per Fe below parallel spins. Relaxing this order promised next to no gain, so its structure is the one to which the parallel start relaxed. The list leaves out further states."]}}